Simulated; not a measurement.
{"title": "Ligand exchange on a hydrogen-ended face, on Si(100)-(2×1), with one H on each dimer atom: ZrCp(NMe₂)₃ binds at Si–H and loses NMe₂ as HNMe₂", "sort": "ligand exchange on a hydrogen-ended face", "process": "Steps of this sort occur in a precursor's half-cycle of atomic layer deposition. These molecules and this surface are one of many combinations that were calculated for comparison, and need not be a working process.", "equation": "Si–H* + ZrCp(NMe₂)₃ → Si–Zr(C₅H₅)(NMe₂)₂* + HNMe₂", "notation": "A star marks what is bound to the surface. Cp is cyclopentadienyl and NMe₂ is dimethylamido.", "surface": "Si(100)-(2×1), with one H on each dimer atom", "molecules": ["ZrCp(NMe₂)₃, (cyclopentadienyl)tris(dimethylamido)zirconium", "HNMe₂, dimethylamine"], "series": [{"series": "on several surfaces: ZrCp(NMe₂)₃ binds at X–H and loses NMe₂ as HNMe₂", "what_changes": "the surface", "here": "Si(100)-(2×1), with one H on each dimer atom"}, {"series": "on Si(100)-(2×1), with one H on each dimer atom: M(C₅H₅)(NMe₂)₃ binds at Si–H and loses NMe₂ as HNMe₂", "what_changes": "the central atom M", "here": "Zr"}, {"series": "on Si(100)-(2×1), with one H on each dimer atom: a precursor of Zr binds at Si–H and loses NMe₂ as HNMe₂", "what_changes": "the rest of the precursor", "here": "ZrCp(NMe₂)₃"}], "method": {"slab": "The slab was cut from the bulk crystal, with 7 atomic layers and an H-capped back. The lowest 2 layers and their H are held. The cell has r²SCAN+rVV10's own lattice constants. This is the flat monohydride, whereas a wafer that was last cleaned in HF is rougher and richer in H. For this record DFT relaxed all but the 32 held atoms of the slab's 80 (Si₅₆H₂₄), in a periodic cell of 10.87 by 10.87 Å at 90° (1.18 nm²) that is 30 Å high.", "dft": "Plane-wave PAW DFT in our DFT code, with a cutoff of 510 eV (around which the plane waves fade out), a 2×2 mesh of k-points shifted from Γ by 0.5 and 0.5 of a step, Gaussian smearing of 0.01 eV and a dipole correction. Each gas is one molecule in a box, at the same cutoff. Structures were converged on r²SCAN+rVV10's own forces, to 0.03 eV/Å unless a doubt says otherwise, by our optimiser, in which a learned potential only chooses the next point. Each energy is then a single point with a search for lower electronic states, magnetic ones included. The values in HSE06-D3(BJ), rev-vdW-DF2, RPBE and ωB97M-V are such single points on r²SCAN+rVV10's structures, and not those methods' own minima or saddles. RPBE has no dispersion term, so can put a state that dispersion binds, as it does a large adsorbed molecule, far too high.", "search": "Paths were searched with the potential PET-MAD (PET-MAD-S 1.6, learned from r²SCAN without spin), with D3(BJ) added. From 2 choices of reacting atoms it relaxed 224 poses with the bonds half made, tried to climb from 36 of them to saddles, and drove the bonds from 20 other starts, and found 17 paths, repeats included. A second learned potential made 154 further searches for saddles and relaxed 200 poses of the adsorbed gas. The path that is given began as the second potential's proposal. 6 of the lowest paths were then tried in DFT. The record gives one that runs downhill from the gas if there is one, and otherwise the lowest, preferring those without side reactions. Each saddle has a negative curvature in DFT, and was followed down on both sides. A lower path, or another reaction altogether, may exist. Any barrier between the gas and the path's start wasn't searched for in DFT.", "zero_point_terms": "They are harmonic, from the vibrations of 16 atoms at and around the reacting bonds, with all the others held. Each is for r²SCAN+rVV10's own states, and needn't suit a method whose value is between others. None is given for a value whose free molecule isn't wholly among those atoms.", "warnings": "The optimiser's points go through the program's interface for dynamics, which can warn of a trajectory's energy whenever the search jumps to an unrelated structure. A real change of electronic state at a given structure shows against its single point, and is then listed as a doubt."}, "known_errors": ["This sort of step hasn't been checked against measurements. Where 17 of our saddles' energies from the gas were set against experiments, mostly for small molecules on silicon and metals, r²SCAN+rVV10 was off by 0.38 eV on average (70% of their mean size), and too low in 16. On the same structures the error was 0.30 eV (55%) in rev-vdW-DF2, 0.28 eV (51%) in RPBE.", "In 97 random steps of this kind, searched with one potential, a second search with twice the tries found a path more than 0.1 eV lower, or one with no barrier, in 16, where barriers averaged 0.9 eV. Three slower ones hadn't ended, and neither search can find a mechanism that wasn't among its routes.", "On our structures, mostly of non-metals, VASP's single points repeated 133 of r²SCAN+rVV10's barriers to 0.008 eV on average (1% of their mean size), and 159 reaction energies to 0.012 eV (1%). A finer k-mesh moved such values by under 0.01 eV on average (under 1%), and by 0.17 eV at most.", "Energies are electronic ones, extrapolated to no smearing, with no zero-point, thermal or entropy terms and no spin–orbit coupling. They hold for this slab and coverage, and the slab's size wasn't varied for this case."], "doubts": ["Some of these results are doubtful; see the notes after them."], "reacting_bonds": {"site_and_mechanism": "at a SiH bonded to three Si, with that group's own hydrogen", "bonds_to_form": ["H79–N102", "Zr81–Si55"], "bonds_to_break": ["Si55–H79"], "bonds_free_to_break_or_stay": ["Zr81–N102"]}, "outcome": "One saddle was found on the path.", "values": [{"quantity": "barrier", "definition": "The energy of the saddle less that of the adsorbed complex. The path itself starts 0.05 eV above the latter, and no barrier between those two was calculated.", "eV": {"r²SCAN+rVV10": 0.54, "HSE06-D3(BJ)": 0.52, "rev-vdW-DF2": 0.55, "RPBE": 0.73, "ωB97M-V": 0.76}, "agreement": "The slab's 4 methods with dispersion span 0.24 eV, or 44% of r²SCAN+rVV10's value.", "zero_point_term_to_add_eV": {"r²SCAN+rVV10": -0.03}}, {"quantity": "saddle's energy from the gas", "definition": "The energy of the saddle less that of the reactants apart. It's negative where the saddle lies below the gas's level.", "eV": {"r²SCAN+rVV10": -0.13, "HSE06-D3(BJ)": -0.3, "rev-vdW-DF2": -0.1, "RPBE": 1.24, "ωB97M-V": -0.05}, "agreement": "The slab's 4 methods with dispersion agree on the sign, and span 0.25 eV, or 192% of r²SCAN+rVV10's value. RPBE, without dispersion, has the opposite sign to r²SCAN+rVV10."}, {"quantity": "reverse barrier", "definition": "The energy of the saddle less that of the path's end.", "eV": {"r²SCAN+rVV10": 0.51, "HSE06-D3(BJ)": 0.62, "rev-vdW-DF2": 0.44, "RPBE": -0.1, "ωB97M-V": 0.81}, "agreement": "The slab's 4 methods with dispersion span 0.37 eV, or 73% of r²SCAN+rVV10's value. RPBE, without dispersion, has the opposite sign to r²SCAN+rVV10.", "zero_point_term_to_add_eV": {"r²SCAN+rVV10": -0.21}}, {"quantity": "largest rise", "definition": "Each method's own largest rise from one state to a later one, between the reactants and the products, among the states that it calculated. In r²SCAN+rVV10 it's from the adsorbed complex to the saddle.", "eV": {"r²SCAN+rVV10": 0.54, "HSE06-D3(BJ)": 0.52, "rev-vdW-DF2": 0.55, "RPBE": 1.34, "ωB97M-V": 0.76}, "agreement": "The slab's 4 methods with dispersion span 0.24 eV, or 44% of r²SCAN+rVV10's value.", "zero_point_term_to_add_eV": {"r²SCAN+rVV10": -0.03}}, {"quantity": "adsorption energy", "definition": "The energy of the adsorbed complex less that of the reactants apart. It's negative where the gas binds, before it reacts. Only places near the reacting sites were searched.", "eV": {"r²SCAN+rVV10": -0.67, "HSE06-D3(BJ)": -0.81, "rev-vdW-DF2": -0.65, "RPBE": 0.51, "ωB97M-V": -0.81}, "agreement": "The slab's 4 methods with dispersion agree on the sign, and span 0.16 eV, or 24% of r²SCAN+rVV10's value. RPBE, without dispersion, has the opposite sign to r²SCAN+rVV10."}, {"quantity": "reaction energy", "definition": "The energy of the products apart less that of the reactants apart. It's negative where the step releases energy. The surface after was relaxed from this path's end, and may not be in its lowest form.", "eV": {"r²SCAN+rVV10": -0.24, "HSE06-D3(BJ)": -0.57, "rev-vdW-DF2": -0.22, "RPBE": 0.68, "ωB97M-V": -0.38}, "agreement": "The slab's 4 methods with dispersion agree on the sign, and span 0.35 eV, or 146% of r²SCAN+rVV10's value. RPBE, without dispersion, has the opposite sign to r²SCAN+rVV10."}, {"quantity": "reaction energy before anything leaves", "definition": "The energy of the path's end less that of the reactants apart.", "eV": {"r²SCAN+rVV10": -0.63, "HSE06-D3(BJ)": -0.91, "rev-vdW-DF2": -0.55, "RPBE": 1.34, "ωB97M-V": -0.87}, "agreement": "The slab's 4 methods with dispersion agree on the sign, and span 0.36 eV, or 57% of r²SCAN+rVV10's value. RPBE, without dispersion, has the opposite sign to r²SCAN+rVV10."}, {"quantity": "desorption energy of what leaves", "definition": "The energy of the products apart less that of the path's end. It includes the surface's relaxation afterwards, and no barrier to it was searched for.", "eV": {"r²SCAN+rVV10": 0.4, "HSE06-D3(BJ)": 0.35, "rev-vdW-DF2": 0.32, "RPBE": -0.67, "ωB97M-V": 0.49}, "agreement": "The slab's 4 methods with dispersion agree on the sign, and span 0.17 eV, or 42% of r²SCAN+rVV10's value. RPBE, without dispersion, has the opposite sign to r²SCAN+rVV10.", "zero_point_term_to_add_eV": {"r²SCAN+rVV10": -0.08}}], "rate_constants": {"about": "log₁₀ of rates in s⁻¹ over one saddle at one site, by harmonic transition-state theory. Each takes its method's energies, and r²SCAN+rVV10's quantum vibrations of the atoms that the zero-point terms cover, with those under 50 cm⁻¹ raised to that. The spread is that of the methods with dispersion. It isn't the whole error, since tunnelling, other paths, anharmonic motion and the other atoms' entropy are left out. None is given where a barrier is too low for the theory, or from a molecule that the method binds by under 3kT. They haven't been checked against measurements, and aren't rates of growth or etching.", "tables": [{"of": "From the adsorbed complex over the saddle. The molecule can desorb instead, so this doesn't rank gases by how readily they react.", "rates": [{"celsius": 100, "log10_per_second": {"r²SCAN+rVV10": 5.4, "HSE06-D3(BJ)": 5.7, "rev-vdW-DF2": 5.3, "RPBE": null, "ωB97M-V": 2.4}, "spread_in_decades": 3.3}, {"celsius": 200, "log10_per_second": {"r²SCAN+rVV10": 6.9, "HSE06-D3(BJ)": 7.1, "rev-vdW-DF2": 6.8, "RPBE": null, "ωB97M-V": 4.5}, "spread_in_decades": 2.6}, {"celsius": 300, "log10_per_second": {"r²SCAN+rVV10": 7.8, "HSE06-D3(BJ)": 8.0, "rev-vdW-DF2": 7.8, "RPBE": null, "ωB97M-V": 5.9}, "spread_in_decades": 2.1}, {"celsius": 400, "log10_per_second": {"r²SCAN+rVV10": 8.5, "HSE06-D3(BJ)": 8.7, "rev-vdW-DF2": 8.5, "RPBE": null, "ωB97M-V": 6.9}, "spread_in_decades": 1.8}]}, {"of": "Backwards from the path's end over the saddle. The molecule can desorb instead, so this doesn't rank gases by how readily they react.", "rates": [{"celsius": 100, "log10_per_second": {"r²SCAN+rVV10": 8.7, "HSE06-D3(BJ)": 7.2, "rev-vdW-DF2": 9.6, "RPBE": null, "ωB97M-V": 4.6}, "spread_in_decades": 5.0}, {"celsius": 200, "log10_per_second": {"r²SCAN+rVV10": 9.6, "HSE06-D3(BJ)": 8.5, "rev-vdW-DF2": 10.4, "RPBE": null, "ωB97M-V": 6.4}, "spread_in_decades": 4.0}, {"celsius": 300, "log10_per_second": {"r²SCAN+rVV10": 10.3, "HSE06-D3(BJ)": 9.3, "rev-vdW-DF2": 10.9, "RPBE": null, "ωB97M-V": 7.6}, "spread_in_decades": 3.3}, {"celsius": 400, "log10_per_second": {"r²SCAN+rVV10": 10.7, "HSE06-D3(BJ)": 9.9, "rev-vdW-DF2": 11.2, "RPBE": null, "ωB97M-V": 8.4}, "spread_in_decades": 2.8}]}]}, "notes": ["A separate search over sites and conformers found no product of this equation alone that lies more than 0.05 eV below this path's.", "HSE06-D3(BJ)'s values are less sure, since the program warned of the saddle and the path's end (dispersion reference change)."], "states": {"about": "All of these are r²SCAN+rVV10's, unless a key names another method. An atom's number is its place in the cell, and a bonded neighbour is any atom within about 1.3 times the sum of the covalent radii, which at a saddle can be a mere contact. Energies count from the surface before the step, with any arriving gas far away. An imaginary wavenumber is from DFT's curvature along a direction that the optimiser's model gave, so its size is a lower limit. Stiff vibrations are the harmonic ones above 1300 cm⁻¹, of the atoms around the reacting bonds alone. Bader's charges are left out where their basins were doubtful, and on a slab with covalent bonds between like atoms, where their signs can mislead. Löwdin's are on another scale, and are too positive by the electrons that their orbitals miss, as their mean shows. A slab's gap and edges are those of the whole thin slab at its k-points, surface states and underside included, so they aren't the material's own. Those points omit Γ, so they can overstate even the slab's gap, and serve only to compare states. Where a molecule has no bound empty level, its LUMO is a state of its box. The dipole is the whole cell's, and is positive where its positive end is on top.", "in_order": [{"state": "the surface before the step", "is": "a minimum", "lengths_Å": {"Si55–H79": 1.49}, "stiff_vibrations_per_cm": [2154, 2161], "bonded_neighbours_Å": {"Si55": "H79 1.49, Si42 2.36, Si47 2.36, Si54 2.41", "H79": "Si55 1.49"}, "loewdin_charges_e": {"Si55": 0.15, "H79": -0.04, "mean of all atoms": 0.04}, "gap_eV": {"r²SCAN+rVV10": 1.69, "HSE06-D3(BJ)": 2.12}, "band_edges_from_the_vacuum_eV": {"r²SCAN+rVV10": {"highest_filled": -5.24, "lowest_empty": -3.56}, "HSE06-D3(BJ)": {"highest_filled": -5.49, "lowest_empty": -3.37}}, "dipole_e_Å": 0.04}, {"state": "the arriving gas", "is": "a molecule of ZrC₁₁H₂₃N₃", "lengths_Å": {"Zr81–N102": 2.07}, "bonded_neighbours_Å": {"Zr81": "N111 2.06, N93 2.06, N102 2.07, C85 2.54, C86 2.56, C84 2.57, C83 2.59, C82 2.59", "N102": "C101 1.44, C103 1.45, Zr81 2.07"}, "loewdin_charges_e": {"Zr81": 1.32, "N102": -0.43, "mean of all atoms": 0.04}, "homo_lumo_gap_eV": {"r²SCAN+rVV10": 3.54, "HSE06-D3(BJ)": 4.41}}, {"state": "the adsorbed complex", "is": "a minimum off the path, the lowest that was found with the gas whole, which may lie at another site", "energy_eV": -0.67, "lengths_Å": {"Zr81–N102": 2.06, "N93–H79": 2.51, "H99–Si55": 2.99}, "bonded_neighbours_Å": {"Si55": "H79 1.49, Si42 2.35, Si47 2.36, Si54 2.41", "H79": "Si55 1.49", "Zr81": "N102 2.06, N111 2.07, N93 2.08, C86 2.53, C85 2.54, C82 2.56, C84 2.58, C83 2.59", "N93": "C94 1.44, C92 1.45, Zr81 2.08", "H99": "C94 1.11", "N102": "C101 1.44, C103 1.45, Zr81 2.06"}, "loewdin_charges_e": {"Si55": 0.14, "H79": -0.05, "Zr81": 1.33, "N93": -0.41, "H99": 0.14, "N102": -0.42, "mean of all atoms": 0.04}, "gap_eV": {"r²SCAN+rVV10": 1.29, "HSE06-D3(BJ)": 2.01}, "dipole_e_Å": 0.19}, {"state": "the path's start", "is": "a minimum", "energy_eV": -0.62, "lengths_Å": {"H79–N102": 2.48, "Zr81–Si55": 4.86, "Si55–H79": 1.49, "Zr81–N102": 2.09}}, {"state": "the saddle", "is": "a saddle", "energy_eV": -0.13, "lengths_Å": {"H79–N102": 1.35, "Zr81–Si55": 4.54, "Si55–H79": 1.81, "Zr81–N102": 2.2}, "angles_deg": {"Si55–H79–N102": 164, "Zr81–N102–H79": 107, "H79–Si55–Zr81": 19, "N102–Zr81–Si55": 38}, "imaginary_wavenumber_per_cm": 975, "bonded_neighbours_Å": {"Si55": "H79 1.81, Si42 2.37, Si47 2.38, Si54 2.41", "H79": "N102 1.35, Si55 1.81", "Zr81": "N111 2.03, N93 2.04, N102 2.20, C84 2.50, C85 2.52, C83 2.54, C86 2.59, C82 2.60, C92 2.84, C112 2.86", "N102": "H79 1.35, C101 1.47, C103 1.47, Zr81 2.20"}, "loewdin_charges_e": {"Si55": -0.17, "H79": 0.12, "Zr81": 1.33, "N102": -0.38, "mean of all atoms": 0.04}, "gap_eV": {"r²SCAN+rVV10": 1.61, "HSE06-D3(BJ)": 2.06}, "dipole_e_Å": 1.02}, {"state": "the path's end", "is": "a minimum", "energy_eV": -0.63, "lengths_Å": {"H79–N102": 1.02, "Zr81–Si55": 3.17, "Si55–H79": 2.76, "Zr81–N102": 2.37}, "bonded_neighbours_Å": {"Si55": "Si47 2.40, Si42 2.42, Si54 2.44, Zr81 3.17", "H79": "N102 1.02", "Zr81": "N111 2.05, N93 2.10, N102 2.37, C83 2.51, C84 2.52, C82 2.56, C85 2.56, C86 2.59, Si55 3.17", "N102": "H79 1.02, C101 1.47, C103 1.48, Zr81 2.37"}, "loewdin_charges_e": {"Si55": -0.3, "H79": 0.3, "Zr81": 1.28, "N102": -0.32, "mean of all atoms": 0.04}, "gap_eV": {"r²SCAN+rVV10": 1.65, "HSE06-D3(BJ)": 2.08}, "dipole_e_Å": 0.8}, {"state": "the surface after the step", "is": "a minimum", "lengths_Å": {"Zr81–Si55": 2.86}, "stiff_vibrations_per_cm": [2142], "bonded_neighbours_Å": {"Si55": "Si47 2.39, Si42 2.39, Si54 2.42, Zr81 2.86", "Zr81": "N111 2.01, N93 2.05, C82 2.50, C86 2.51, C83 2.52, C85 2.56, C84 2.57, C112 2.68, Si55 2.86"}, "loewdin_charges_e": {"Si55": -0.26, "Zr81": 1.19, "mean of all atoms": 0.04}, "gap_eV": {"r²SCAN+rVV10": 1.67, "HSE06-D3(BJ)": 2.1}, "band_edges_from_the_vacuum_eV": {"r²SCAN+rVV10": {"highest_filled": -4.34, "lowest_empty": -2.66}, "HSE06-D3(BJ)": {"highest_filled": -4.58, "lowest_empty": -2.48}}, "dipole_e_Å": 0.63}, {"state": "the leaving gas", "is": "a molecule of C₂H₇N", "lengths_Å": {"H79–N102": 1.01}, "bonded_neighbours_Å": {"H79": "N102 1.01", "N102": "H79 1.01, C101 1.45, C103 1.45"}, "loewdin_charges_e": {"H79": 0.31, "N102": -0.41, "mean of all atoms": 0.04}, "homo_lumo_gap_eV": {"r²SCAN+rVV10": 5.15, "HSE06-D3(BJ)": 5.61}}]}, "structures": {"about": "Positions in Å of the reacting groups and the atoms that hold them, with the vacuum along +z. The slab is periodic in its plane, so two bonded atoms may be printed a cell apart. The minima and saddles are r²SCAN+rVV10's.", "the path's start": "Si42 6.87 9.44 13.73; Si47 9.59 12.15 13.73; Si54 10.37 8.66 14.94; Si55 8.67 10.36 14.95; H79 8.34 10.72 16.36; Zr81 8.55 11.63 19.64; C82 10.67 10.48 20.60; C83 10.93 11.87 20.58; C84 10.98 12.28 19.23; C85 10.74 11.15 18.42; C86 10.56 10.03 19.27; H87 10.56 9.86 21.48; H88 11.06 12.51 21.44; H89 11.16 13.29 18.88; H90 10.71 11.13 17.34; H91 10.37 9.02 18.94; C92 6.40 11.73 21.59; N93 7.85 11.67 21.57; C94 8.38 11.57 22.91; H95 5.96 10.83 22.03; H96 6.05 12.59 22.17; H97 5.99 11.83 20.58; H98 8.00 10.67 23.43; H99 8.08 12.44 23.52; H100 9.47 11.52 22.90; C101 7.40 8.93 18.44; N102 7.27 10.36 18.57; C103 6.08 10.83 17.88; H104 6.46 8.41 18.70; H105 7.65 8.62 17.41; H106 8.18 8.53 19.10; H107 5.99 11.91 17.97; H108 6.10 10.58 16.81; H109 5.17 10.37 18.30; C110 7.51 14.65 19.66; N111 7.98 13.48 18.97; C112 8.31 13.77 17.59; H113 7.28 14.41 20.70; H114 6.60 15.05 19.19; H115 8.25 15.46 19.65; H116 7.42 14.13 17.03; H117 9.08 14.55 17.50; H118 8.67 12.88 17.07", "the saddle": "Si42 6.92 9.47 13.74; Si47 9.56 12.11 13.78; Si54 10.33 8.69 14.94; Si55 8.62 10.38 15.12; H79 8.13 10.58 16.86; Zr81 8.60 11.77 19.44; C82 10.64 10.55 20.51; C83 10.87 11.95 20.57; C84 11.01 12.43 19.25; C85 10.85 11.33 18.37; C86 10.63 10.17 19.15; H87 10.48 9.89 21.35; H88 10.92 12.54 21.47; H89 11.20 13.45 18.96; H90 10.89 11.36 17.29; H91 10.49 9.18 18.76; C92 6.34 11.77 21.15; N93 7.78 11.60 21.30; C94 8.14 11.35 22.67; H95 5.79 10.86 21.43; H96 5.97 12.60 21.77; H97 6.07 12.01 20.11; H98 7.67 10.42 23.05; H99 7.80 12.17 23.33; H100 9.21 11.26 22.78; C101 7.50 9.04 18.27; N102 7.50 10.49 18.04; C103 6.17 10.93 17.59; H104 6.58 8.72 18.77; H105 7.56 8.50 17.32; H106 8.34 8.74 18.89; H107 6.16 12.01 17.46; H108 5.92 10.46 16.63; H109 5.39 10.65 18.31; C110 7.43 14.79 19.41; N111 7.98 13.60 18.82; C112 8.38 13.80 17.44; H113 7.15 14.60 20.45; H114 6.53 15.12 18.87; H115 8.14 15.63 19.39; H116 7.52 14.06 16.81; H117 9.13 14.59 17.33; H118 8.80 12.88 17.00", "the path's end": "Si42 6.96 9.51 13.81; Si47 9.57 12.08 13.79; Si54 10.33 8.66 14.91; Si55 8.67 10.42 15.26; H79 6.97 9.12 17.00; Zr81 8.44 11.16 18.33; C82 9.45 9.45 19.95; C83 10.00 10.73 20.24; C84 10.82 11.11 19.15; C85 10.75 10.08 18.18; C86 9.91 9.06 18.67; H87 8.79 8.88 20.58; H88 9.83 11.30 21.14; H89 11.37 12.03 19.05; H90 11.26 10.09 17.23; H91 9.66 8.15 18.15; C92 6.30 12.97 19.66; N93 7.16 11.81 19.87; C94 6.95 11.33 21.22; H95 5.24 12.72 19.82; H96 6.54 13.77 20.38; H97 6.40 13.37 18.66; H98 5.90 11.06 21.40; H99 7.20 12.10 21.96; H100 7.55 10.45 21.43; C101 6.23 8.73 18.85; N102 6.68 9.67 17.81; C103 5.55 10.51 17.36; H104 5.99 9.29 19.76; H105 5.34 8.18 18.53; H106 7.02 8.01 19.07; H107 5.90 11.22 16.61; H108 4.76 9.90 16.92; H109 5.16 11.06 18.21; C110 9.32 14.09 18.62; N111 8.73 13.10 17.74; C112 8.18 13.75 16.58; H113 9.64 13.64 19.56; H114 8.59 14.88 18.87; H115 10.18 14.59 18.15; H116 7.41 14.48 16.86; H117 8.95 14.30 16.01; H118 7.72 13.02 15.90"}, "notes_on_the_results": {"doubts": ["Another proposed path, which might be lower, came to nothing in DFT. The path has a hump, at which no saddle was found."]}, "run_times": ["search for the step's paths with the learned potential PET-MAD and D3(BJ) (118 atoms): 6,669 s on 16 vCPUs (AMD EPYC).", "first guesses at the step's saddles with the learned potential PET-MAD and D3(BJ) (118 atoms): 507 s on 16 vCPUs (AMD EPYC).", "searches for saddles and their ends with a learned potential, and not DFT, 3 runs (118 atoms): 12 to 239 s each on one shared H100.", "turning groups about their bonds, with no energies: 4 s on 4 vCPUs (AMD EPYC).", "relaxations with a learned potential, and not DFT, 2 runs (108 to 118 atoms): 26 s each on one shared H100.", "checks of the proposed structures with the learned potential PET-MAD and D3(BJ), 2 runs (118 atoms): 87 to 377 s each on 8 vCPUs (AMD EPYC).", "r²SCAN+rVV10 relaxation in our DFT code, with the learned potential PET-MAD choosing the steps, 10 runs (80 to 118 atoms): 33 to 239 s each on 16 vCPUs (AMD EPYC, AMD EPYC 9755, Intel Xeon).", "r²SCAN+rVV10 single point in our DFT code, with a search for lower electronic states, 13 runs (80 to 118 atoms): 61 to 328 s each on 16 vCPUs (AMD EPYC, Intel Xeon).", "r²SCAN+rVV10 relaxation of a molecule in our DFT code, with the learned potential PET-MAD choosing the steps (38 atoms): 77 s on 16 vCPUs (AMD EPYC).", "r²SCAN+rVV10 single point of a molecule in our DFT code, with a search for lower electronic states (38 atoms): 36 s on 16 vCPUs (AMD EPYC).", "r²SCAN+rVV10 search for saddles and their ends in our DFT code, with the learned potential PET-MAD choosing the steps (118 atoms): 4,417 s on 16 vCPUs (Intel Xeon).", "search for the lowest product with the learned potential PET-MAD and D3(BJ) (118 atoms): 470 s on 16 vCPUs (AMD EPYC).", "r²SCAN+rVV10 relaxation of a molecule in our DFT code, with the learned potential PET-MAD choosing the steps, 2 runs (10 atoms): 29 to 121 s each on 8 vCPUs (AMD EPYC, Intel Xeon).", "r²SCAN+rVV10 single point of a molecule in our DFT code, with a search for lower electronic states, 2 runs (10 atoms): 28 to 51 s each on 8 vCPUs (AMD EPYC, Intel Xeon).", "rev-vdW-DF2 single point of a molecule in our DFT code, with a search for lower electronic states (38 atoms): 20 s on 16 vCPUs (AMD EPYC).", "RPBE single point of a molecule in our DFT code, with a search for lower electronic states (38 atoms): 19 s on 16 vCPUs (AMD EPYC).", "HSE06-D3(BJ) single point of a molecule in our DFT code, with a search for lower electronic states (38 atoms): 11 s on one H200.", "ωB97M-V single point of a molecule in our DFT code, with a search for lower electronic states (38 atoms): 24 s on one H200.", "rev-vdW-DF2 single point of a molecule in our DFT code, with a search for lower electronic states (10 atoms): 13 s on 8 vCPUs (AMD EPYC).", "RPBE single point of a molecule in our DFT code, with a search for lower electronic states (10 atoms): 8 s on 8 vCPUs (AMD EPYC).", "HSE06-D3(BJ) single point of a molecule in our DFT code, with a search for lower electronic states (10 atoms): 16 s on 8 vCPUs (AMD EPYC).", "ωB97M-V single point of a molecule in our DFT code, with a search for lower electronic states (10 atoms): 61 s on 8 vCPUs (AMD EPYC).", "rev-vdW-DF2 single point in our DFT code, with a search for lower electronic states (80 atoms): 32 s on 16 vCPUs (AMD EPYC).", "RPBE single point in our DFT code, with a search for lower electronic states (80 atoms): 24 s on 16 vCPUs (AMD EPYC).", "HSE06-D3(BJ) single point in our DFT code, with a search for lower electronic states (80 atoms): 20 s on one H200.", "ωB97M-V single point in our DFT code, with a search for lower electronic states (80 atoms): 43 s on one H200.", "rev-vdW-DF2 single points on 4 structures in our DFT code, with a search for lower electronic states (118 atoms): 242 s on 16 vCPUs (AMD EPYC).", "RPBE single points on 4 structures in our DFT code, with a search for lower electronic states (118 atoms): 286 s on 16 vCPUs (Intel Xeon).", "HSE06-D3(BJ) single points on 4 structures in our DFT code, with a search for lower electronic states (118 atoms): 2,212 s on 16 vCPUs (Intel Xeon).", "ωB97M-V single points on 4 structures in our DFT code, with a search for lower electronic states (118 atoms): 18,909 s on 16 vCPUs (Intel Xeon Platinum 8488C).", "r²SCAN+rVV10 force constants by finite differences in our DFT code, 6 runs (38 to 118 atoms): 232 to 1,634 s each on 16 vCPUs (AMD EPYC, Intel Xeon).", "r²SCAN+rVV10 force constants by finite differences in our DFT code (10 atoms): 211 s on 8 vCPUs (AMD EPYC)."]}